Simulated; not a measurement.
{"formula": "Ba2Pd3Ga2", "space_group": "C2/m", "property": "plasma frequency and Fermi velocity", "method": {"name": "r²SCAN", "program": "The DFT code and BoltzTraP2 26.3.1", "known_error": "In our tests on 28 metals, its plasma frequencies missed the measured ones by 13% in the median and were mostly too high, most of all in the magnets Fe and FeSn, at 1.7 and 2.6 times the measured."}, "notes": ["BoltzTraP2 interpolated the bands from 352 irreducible k-points. The sums over the Fermi surface are at 300 K, without spin–orbit coupling. The plasma frequency is Drude's, unscreened. All electrons are taken to have one mean free path λ, which isn't calculated. Correlations that make electrons heavier are left out."], "structure": {"cell": {"a": 12.254, "b": 4.111, "c": 7.471, "beta": 116.93}, "sites": [["Ba", "4i", 0.3654, 0, 0.2543], ["Pd", "2a", 0, 0, 0], ["Pd", "4i", 0.1602, 0, 0.4271], ["Ga", "4i", 0.3722, 0, 0.7838]], "relaxed_in": "r²SCAN", "starting_structure": "a calculated one from the Alexandria database"}, "values": {"plasma_frequency_eV": 3.04, "rms_fermi_velocity_1e5_m_per_s": 3.74, "resistivity_times_mean_free_path_1e-16_ohm_m2": 22.7, "lowest_plasma_frequency_eV": 1.87, "highest_plasma_frequency_eV": 3.86, "resistivity_times_mean_free_path_along_best_axis_1e-16_ohm_m2": 16.5, "resistivity_times_mean_free_path_along_worst_axis_1e-16_ohm_m2": 44.8}, "ground_state": {"method": "r²SCAN", "program": "dft", "energy_above_hull_meV_per_atom": 97, "magnetic_order": "none"}, "notes_on_the_results": {"notes": ["The plasma frequency is 3.86 eV along b, 3.05 at 15° from the normal to the ab plane and 1.87 at 15° from a, with a root mean square of 3.04. On their own k-mesh, these sums have 0.61 states per eV and atom at the Fermi level.", "The resistivity times λ is 16.5 × 10⁻¹⁶ Ω m² along b, 20.4 at 16° from the normal to the ab plane and 44.8 at 16° from a, with a harmonic mean of 22.7."]}, "run_times": {"this_property": ["r²SCAN single point with band energies, 3 runs (7 atoms, 288 k-points): from 11 s (bands at 352 k-points) to 38 s (bands at 144 k-points) on 16 vCPUs, summing to 61 s.", "BoltzTraP2, band interpolation and Boltzmann transport, 2 runs (7 atoms, 5 bands): 6 s (144 irreducible k-points) and 6 s (352 irreducible k-points) on 4 vCPUs (AMD EPYC).", "Together these used 17 vCPU-minutes."]}}